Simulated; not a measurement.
{"series": "Hf in conducting borides, oxides and phosphides, on a metal's site", "what_changes": "the host", "about": "These values are gathered from the members' own records, and the series may have further members that aren't given here. A pair of members is compared in the methods that have both. The methods disagree on it if two put it in opposite orders, each by more than any stated margin, and it's otherwise too close to tell if one is within that margin. Signs are counted likewise. A percentage is null where the mean size is within the margin. Agreement between methods doesn't show that they're right.", "quantities": [{"quantity": "the solution energy from the guest's element, with the replaced atom going to its own pure element, in eV", "methods_and_checks": [{"for": ["TiB₂ (Ti site)", "ZrB₂ (Zr site)", "NbB₂ (Nb site)", "MoP (Mo site)", "TaB₂ (Ta site)", "IrO₂ (Ir site)"], "about": "Calculated in the DFT code at 0 K, at r²SCAN's structures, which began from a learned potential's search. The other methods are single points. These solution energies haven't been checked against measurements."}, {"for": ["RuO₂ (Ru site)"], "about": "The other methods are single points. These solution energies haven't been checked against measurements."}], "members": [{"member": "TiB₂ (Ti site)", "note": "Its own record lists a doubt.", "r²SCAN": 0.49, "PBEsol": 0.5, "RPBE": 0.5, "optB86b-vdW": 0.51}, {"member": "ZrB₂ (Zr site)", "note": "Its own record lists a doubt.", "r²SCAN": 0.0, "PBEsol": 0.01, "RPBE": 0.05, "optB86b-vdW": 0.04}, {"member": "NbB₂ (Nb site)", "note": "Its own record lists a doubt.", "r²SCAN": -0.93, "PBEsol": -0.86, "RPBE": -0.76, "optB86b-vdW": -0.9}, {"member": "MoP (Mo site)", "r²SCAN": -0.65, "PBEsol": -0.54, "RPBE": -0.53, "optB86b-vdW": -0.64}, {"member": "RuO₂ (Ru site)"}, {"member": "TaB₂ (Ta site)", "note": "Its own record lists a doubt.", "r²SCAN": -1.23, "PBEsol": -1.17, "RPBE": -1.09, "optB86b-vdW": -1.21}, {"member": "IrO₂ (Ir site)", "r²SCAN": -7.37, "PBEsol": -6.85, "RPBE": -7.06, "optB86b-vdW": -7.05}]}, {"quantity": "the migration barrier of the guest and a vacancy as a pair, along the easiest direction, in eV", "methods_and_checks": [{"for": ["TiB₂ (Ti site)", "ZrB₂ (Zr site)", "NbB₂ (Nb site)", "MoP (Mo site)", "TaB₂ (Ta site)", "IrO₂ (Ir site)"], "about": "Calculated in the DFT code at 0 K, at r²SCAN's structures, which began from a learned potential's search. The other methods are single points. In compounds, activation energies were on average 51% off the measured ones, and 9 of 10 were too high. That misses our mark for the values."}, {"for": ["RuO₂ (Ru site)"], "about": "The other methods are single points. In compounds, activation energies were on average 51% off the measured ones, and 9 of 10 were too high. That misses our mark for the values."}], "members": [{"member": "TiB₂ (Ti site)", "note": "Its own record lists a doubt.", "r²SCAN": 6.65, "PBEsol": 6.72, "RPBE": 6.34, "optB86b-vdW": 6.49}, {"member": "ZrB₂ (Zr site)", "note": "Its own record lists a doubt.", "r²SCAN": 6.22, "PBEsol": 6.34, "RPBE": 6.01, "optB86b-vdW": 6.15}, {"member": "NbB₂ (Nb site)", "note": "Its own record lists a doubt.", "r²SCAN": 6.28, "PBEsol": 6.48, "RPBE": 6.06, "optB86b-vdW": 6.21}, {"member": "MoP (Mo site)", "note": "Its own record lists a doubt.", "r²SCAN": 4.02, "PBEsol": 4.15, "RPBE": 3.85, "optB86b-vdW": 3.98}, {"member": "RuO₂ (Ru site)"}, {"member": "TaB₂ (Ta site)", "note": "Its own record lists a doubt.", "r²SCAN": 6.47, "PBEsol": 6.65, "RPBE": 6.18, "optB86b-vdW": 6.36}, {"member": "IrO₂ (Ir site)", "note": "Its own record lists a doubt.", "r²SCAN": 4.84, "PBEsol": 4.73, "RPBE": 4.14, "optB86b-vdW": 4.58}]}, {"quantity": "the activation energy at a fixed concentration of vacancies, in eV", "methods_and_checks": [{"for": ["TiB₂ (Ti site)", "ZrB₂ (Zr site)", "NbB₂ (Nb site)", "MoP (Mo site)", "TaB₂ (Ta site)", "IrO₂ (Ir site)"], "about": "Calculated in the DFT code at 0 K, at r²SCAN's structures, which began from a learned potential's search. The other methods are single points. In compounds, activation energies were on average 51% off the measured ones, and 9 of 10 were too high. That misses our mark for the values."}, {"for": ["RuO₂ (Ru site)"], "about": "The other methods are single points. In compounds, activation energies were on average 51% off the measured ones, and 9 of 10 were too high. That misses our mark for the values."}], "members": [{"member": "TiB₂ (Ti site)", "note": "Its own record lists a doubt.", "r²SCAN": 6.61, "PBEsol": 6.68, "RPBE": 6.3, "optB86b-vdW": 6.45}, {"member": "ZrB₂ (Zr site)", "note": "Its own record lists a doubt.", "r²SCAN": 6.19, "PBEsol": 6.3, "RPBE": 5.97, "optB86b-vdW": 6.12}, {"member": "NbB₂ (Nb site)", "note": "Its own record lists a doubt.", "r²SCAN": 6.25, "PBEsol": 6.46, "RPBE": 6.04, "optB86b-vdW": 6.18}, {"member": "MoP (Mo site)", "note": "Its own record lists a doubt.", "r²SCAN": 3.97, "PBEsol": 4.12, "RPBE": 3.81, "optB86b-vdW": 3.95}, {"member": "RuO₂ (Ru site)"}, {"member": "TaB₂ (Ta site)", "note": "Its own record lists a doubt.", "r²SCAN": 6.47, "PBEsol": 6.65, "RPBE": 6.18, "optB86b-vdW": 6.36}, {"member": "IrO₂ (Ir site)", "note": "Its own record lists a doubt.", "r²SCAN": 4.74, "PBEsol": 4.59, "RPBE": 4.07, "optB86b-vdW": 4.45}]}, {"quantity": "the binding energy of the lowest pair of the guest and a vacancy, positive where they attract, in eV", "methods_and_checks": [{"for": ["TiB₂ (Ti site)", "ZrB₂ (Zr site)", "NbB₂ (Nb site)", "MoP (Mo site)", "TaB₂ (Ta site)", "IrO₂ (Ir site)"], "about": "Calculated in the DFT code at 0 K, at r²SCAN's structures, which began from a learned potential's search. The other methods are single points. In compounds, activation energies were on average 51% off the measured ones, and 9 of 10 were too high. That misses our mark for the values."}, {"for": ["RuO₂ (Ru site)"], "about": "The other methods are single points. In compounds, activation energies were on average 51% off the measured ones, and 9 of 10 were too high. That misses our mark for the values."}], "members": [{"member": "TiB₂ (Ti site)", "note": "Its own record lists a doubt.", "r²SCAN": 0.04, "PBEsol": 0.04, "RPBE": 0.04, "optB86b-vdW": 0.04}, {"member": "ZrB₂ (Zr site)", "note": "Its own record lists a doubt.", "r²SCAN": 0.03, "PBEsol": 0.03, "RPBE": 0.03, "optB86b-vdW": 0.03}, {"member": "NbB₂ (Nb site)", "note": "Its own record lists a doubt.", "r²SCAN": 0.03, "PBEsol": 0.02, "RPBE": 0.02, "optB86b-vdW": 0.02}, {"member": "MoP (Mo site)", "note": "Its own record lists a doubt.", "r²SCAN": 0.05, "PBEsol": 0.03, "RPBE": 0.04, "optB86b-vdW": 0.03}, {"member": "RuO₂ (Ru site)"}, {"member": "TaB₂ (Ta site)", "note": "Its own record lists a doubt.", "r²SCAN": 0.01, "PBEsol": 0.0, "RPBE": 0.0, "optB86b-vdW": 0.0}, {"member": "IrO₂ (Ir site)", "note": "Its own record lists a doubt.", "r²SCAN": 0.1, "PBEsol": 0.14, "RPBE": 0.07, "optB86b-vdW": 0.13}]}]}